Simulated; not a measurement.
{"formula": "Bi2SeS2", "space_group": "Immm", "property": "barrier to an ion's migration", "of": {"ion": "Bi", "charge": 3, "mechanism": "vacancy", "path": "the easiest"}, "method": {"name": "r²SCAN+rVV10 in a supercell, on paths from nudged elastic bands in the learned potential PET-MAD", "program": "The DFT code, with UPET 0.3.1 and ASE 3.30 for the paths", "known_error": ""}, "notes": ["The barrier is the least energy, above the lowest form of one isolated vacancy, at which the hops that were found join into an endless path. The energy to make the vacancy, its binding to other defects, and zero-point motion are left out.", "The supercell has 45 atoms and repeats every 12.2 Å, with the crystal's lattice held. The vacancy is made by removing Bi³⁺, against a uniform background charge, so no polaron goes with it. A real vacancy may take a lower charge than that.", "The potential's own figures and the size corrections come from structures that the learned potential PET-MAD relaxed and DFT didn't. The potential was trained on r²SCAN, and has no notion of charge.", "Each energy has its own size correction, for the strain between the defect and its periodic copies, which the potential finds in a cell of 270 atoms. By a sum over point charges, the charge's interaction with its copies makes the barrier too high by about 0.9 eV divided by the static permittivity, which wasn't calculated.", "The search follows a limited number of forms and hops, and can miss a lower path.", "Fixed settings of the search for hops, unless a run says otherwise: BFGS relaxes the defect's forms to 0.015 eV/Å or for 150 steps, whichever comes first. Each hop is first relaxed halfway along, in up to 5 of the roomiest ways past the atoms in between. Only hops that may bear on a barrier, and a few more, get a band, by one of those ways. Another way gets one only if its middle lies below that band's top, so a lower way can be missed. A band starts with 5 to 9 images between its ends, and has springs of 1 eV/Å² and the improved tangent. FIRE moves it to 0.3 eV/Å or for 25 steps, and then, with its top image climbing and looser limits for the others, to 0.04 eV/Å or for 80 steps. A band that passes a resting place is split there. A top image that hasn't settled is then moved on its own, by BFGS. A hop is given up if its ends relax to other places, if over 0.12 eV/Å is left on its top image, or if an atom jumps over 2.2 Å between images. In a larger cell BFGS relaxes each form and saddle to 0.01 eV/Å or for 110 steps, with a saddle kept from moving along its unstable mode, or along its band if none is found. It counts as lost there if its fastest atom's distance to one of its 4 nearest neighbours changes by over 0.3 Å. Any band still running 120 minutes into the search is stopped, and so is any relaxation at 180 minutes.", "Fixed settings of the denser bands in PET-MAD: up to 12 hops that still have no saddle, and may decide the easiest path or the barrier that was asked for, get such bands from two starts, and keep the lower. Those have 7 to 35 images between their ends, whatever number the run has set, and springs of 5 eV/Å². FIRE moves them whole for up to 250 steps, and only then do their top images climb, by BFGS. They are given up 220 minutes into the search, and in this potential the search's other two limits on time are 180 minutes longer than usual.", "Fixed settings of DFT's correction of a hop: it takes up to 10 quasi-Newton steps, which start from the potential's force constants and move no atom over 0.2 Å. They end once the next is predicted to change the energy by under 0.02 eV, or 0.06 after the last that is allowed, and that change is added. A saddle whose first forces reach 0.15 eV/Å (rms) is also tested by a step off it, if any step is left.", "The values leave out spin–orbit coupling.", "The remaining notes are on the crystal's structure and ground state.", "The ground state's two gaps alone don't show whether spin–orbit coupling has inverted the bands.", "Without spin–orbit coupling, the gap in r²SCAN+rVV10 of a compound of Pb, Bi or Po can be far wider than the real one, as it is in PbTe and Bi₂Te₃.", "With spin–orbit coupling a gap in r²SCAN+rVV10 is usually too narrow, unless the bands are inverted, so it needn't be nearer the real one than the gap without."], "caution": "Some of these results are doubtful; see the notes after them.", "structure": {"cell": {"a": 4.083, "b": 5.559, "c": 12.976}, "sites": [["Bi", "4i", 0, 0, 0.1607], ["Se", "2b", 0, 0.5, 0.5], ["S", "4j", 0.5, 0, 0.3082]], "relaxed_in": "r²SCAN+rVV10", "starting_structure": "a calculated one from the Alexandria database"}, "values": {"barrier_eV": 0.75, "path_crosses_the_crystal": "along a", "hops_calculated_in_DFT": [{"between": "two Bi sites", "length_Å": 4.08, "direction": "along a", "saddle_above_the_lowest_form_eV": 0.75}, {"between": "two Bi sites", "length_Å": 4.16, "saddle_above_the_lowest_form_eV": 0.98}], "neighbours_of_the_moving_ion": {"at_the_limiting_saddle": "2 S at 2.54 to 2.85 Å and 1 Se at 2.70 Å", "nearest_other_atom_there": "S at 3.07 Å", "nearest_S_there_had_they_not_moved": "2.58 to 3.03 Å", "nearest_S_when_it_is_on_its_lattice_site": "4 at 2.80 Å"}, "size_correction_in_the_barrier_eV": -0.06, "by_the_learned_potential_alone": {"barrier_eV": 0.85, "energies_along_the_limiting_hop_without_size_correction_eV": [0.0, 0.0, 0.01, 0.04, 0.14, 0.34, 0.59, 0.75, 0.75, 0.7, 0.68, 0.68, 0.76, 0.89, 0.83, 0.73, 0.69, 0.67, 0.67, 0.69, 0.73, 0.83, 0.91, 0.8, 0.72, 0.7, 0.7, 0.74, 0.78, 0.7, 0.47, 0.22, 0.06, 0.02, 0.01, 0.0, 0.0], "limiting_hop_bows_by_Å": 1.6}}, "ground_state": {"method": "r²SCAN+rVV10", "program": "dft", "energy_above_hull_meV_per_atom": 81, "magnetic_order": "none"}, "notes_on_the_results": {"notes": ["In the potential, and before any correction for the cell's size, the limiting hop has a resting place on the way, 0.24 eV below the saddle.", "On the potential's vacancy and saddle, r²SCAN+rVV10 found forces of 0.13 eV/Å (rms). Relaxing them in r²SCAN+rVV10 moved atoms by up to 0.26 Å. That took 1 step for the vacancy and 2 steps for the saddle.", "Of 5 candidate hops, the potential has a finished band for 4. With no correction for the cell's size, it has the limiting hop's top at 0.91 eV. The lowest hops that this calculation left to the potential are one of 4.17 Å along c, with its top at 0.62 eV; one of 5.56 Å along b, at 1.69 eV. Those with no finished band include one of 5.84 Å in the ac plane, whose roughly relaxed middle lies at 1.43 eV.", "The limiting hop has another hump, at 0.78 eV in the potential, which DFT didn't calculate, so the barrier may be higher.", "Joining hops into one network in all three directions takes 0.98 eV, by a calculation that rests partly on structures which only the potential relaxed.", "To the potential this lattice is squeezed, with a mean pressure of 0.9 GPa, which can shift its own values.", "In the supercell the potential has 0.91 eV for the saddle that limits its own easiest path, and on the same structures, with no atom moved, a second potential, PET-OMat, has 0.91 eV.", "The remaining notes are on the crystal's structure and ground state.", "Another structure of this formula, one built by analogy with a form of Bi₂Te₂Se, in space group R-3m, lies 39 meV per atom below the crystal."]}, "run_times": {"this_property": ["The learned potential PET-MAD, relaxations and nudged elastic bands for a vacancy's hops, then single points of the smaller cell in PET-OMat (44 atoms, at least 4 paths, minima and saddles relaxed again with 269 atoms): 28 min on 16 vCPUs (Intel Xeon).", "The learned potential PET-MAD, finite-difference Hessian to precondition DFT's steps, 3 runs (44 atoms): 35 to 38 s each on 4 vCPUs (AMD EPYC), summing to 1.9 min.", "r²SCAN+rVV10 single point, 9 runs (44 atoms, 1 k-point, charged cell): 20 to 27 s each on 4 vCPUs (AMD EPYC), summing to 3.4 min.", "Together these used 7.7 vCPU-hours."]}}